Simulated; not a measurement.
{"formula": "MnTiTeO6", "space_group": "P-31c", "property": "magnetic ground state among collinear orders", "method": {"name": "r²SCAN+U (U = 1.7 eV on Mn and 1.4 eV on Ti)", "program": "dft", "known_error": "On oxides and halides with a U in our tests, it told rightly whether a magnet has a net moment or is an antiferromagnet in 158 of 184, missed measured ordered moments by 0.3 μB on average, and gave an order to 10 of 11 that really have none. Its competing phases and elements may have used one too. Put on one zero, their energies agreed within 0.13 meV per atom in nine of ten, but about one magnetic run in fifty ended in another state."}, "notes": ["The moments are spins alone, and a site's is that within a sphere whose radius is about 0.4 of its atom's shortest bond.", "The values with spin–orbit coupling rest on a further run, with no atom moved and the spins started along c. All the others leave it out.", "In our tests on oxides of divalent Mn or Ni, the gap in r²SCAN with a U was mostly too narrow, by up to 1.8 eV."], "caution": "Some of these results are doubtful; see the notes after them.", "structure": {"cell": {"a": 5.12, "c": 9.267}, "sites": [["Mn", "2b", 0, 0, 0], ["Ti", "2c", "1/3", "2/3", 0.25], ["Te", "2d", "2/3", "1/3", 0.25], ["O", "12i", 0.0064, 0.3643, 0.6366]], "relaxed_in": "r²SCAN+U (U = 1.7 eV on Mn and 1.4 eV on Ti)", "starting_structure": "a calculated one from the Alexandria database"}, "values": {"magnetic_order": "antiferromagnetic", "kind_of_order_is_decided_in_this_method": true, "net_moment_μB_per_formula_unit": 0.0, "site_moments_μB": {"Mn": [4.35, -4.35]}, "with_spin_orbit": {"sizes_of_spin_moments_μB": {"Mn": 4.35}}, "without_it_on_the_same_k_points": {"sizes_of_spin_moments_μB": {"Mn": 4.35}}, "list_of_orders": [{"order": "the ground state's order (spins opposed in all of the Mn–Mn pairs at 4.63 Å and none at 5.12 Å)", "energy_meV_per_magnetic_atom": -2.5}, {"order": "spins opposed in none of the Mn–Mn pairs at 4.63 Å and 2/3 at 5.12 Å", "energy_meV_per_magnetic_atom": -2.5}, {"order": "spins opposed in half of the Mn–Mn pairs at 4.63 Å and 2/3 at 5.12 Å", "energy_meV_per_magnetic_atom": -2.1}, {"order": "spins opposed in all of the Mn–Mn pairs at 4.63 Å and 2/3 at 5.12 Å", "energy_meV_per_magnetic_atom": -1.8}, {"order": "parallel spins", "energy_meV_per_magnetic_atom": 0}]}, "ground_state": {"method": "r²SCAN+U", "program": "dft", "energy_above_hull_meV_per_atom": 30}, "notes_on_the_results": {"notes": ["By their coarse meshes of k-points, the list's energies can be several meV off.", "Spins are opposed in all of the Mn–Mn pairs at 4.63 Å and in none at 5.12 Å. The spins form alternating (001) layers, 4.6 Å apart.", "This is the lowest state found from seven collinear starts. The list's distances and energies, per Mn, are from rougher runs with fewer k-points, on the structure relaxed from parallel spins. With the full k-points, and relaxed only where that promised a gain, this state lies 2.5 meV per Mn below parallel spins. Relaxing this order promised next to no gain, so its structure is the one to which the parallel start relaxed. The list leaves out further states, from −1.3 up."]}}